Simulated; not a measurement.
{"formula": "C14H17BrCl2N2S", "space_group": "P-1", "property": "band gap", "method": {"name": "HSE06, without phonons or spin–orbit coupling, but for the values that name the coupling", "program": "dft", "known_error": "In our tests on crystals of molecules or rare-gas atoms, HSE06's gap was 2 to 4.6 eV narrower than our G₀W₀'s and 3.8 narrower than one measured band gap, though 0.3 above one edge of absorption."}, "notes": ["HSE06's band edges were sought on its k-mesh, at points where the ground state's bands lie at or near their edges, and where its own levels pointed to a narrower gap. So a place that symmetry doesn't fix is usually taken from those bands, and is only rough.", "Coordinates of k are in the reciprocal axes of the conventional cell."], "structure": {"cell": {"a": 8.658, "b": 9.304, "c": 11.606, "alpha": 103.27, "beta": 90.19, "gamma": 117.27}, "sites": [["C", "2i", -0.0034, 0.8131, 0.5532], ["C", "2i", 0.0146, 0.4376, 0.7224], ["C", "2i", 0.0464, 0.82, 0.4395], ["C", "2i", 0.0736, 0.3101, 0.6687], ["C", "2i", 0.0854, 0.5722, 0.8186], ["C", "2i", 0.1044, 0.9287, 0.6555], ["C", "2i", 0.16, 0.4105, 0.2405], ["C", "2i", 0.2087, 0.9517, 0.4323], ["C", "2i", 0.2355, 0.7343, 0.0252], ["C", "2i", 0.2562, 0.6522, 0.9], ["C", "2i", 0.2669, 0.0534, 0.6434], ["C", "2i", 0.3172, 0.5249, 0.9101], ["C", "2i", 0.3215, 0.068, 0.5326], ["C", "2i", 0.3953, 0.7873, 0.8475], ["H", "2i", 0.0152, 0.7609, 0.9035], ["H", "2i", 0.0823, 0.2488, 0.7365], ["H", "2i", 0.0632, 0.9264, 0.7434], ["H", "2i", 0.1326, 0.2838, 0.4405], ["H", "2i", 0.1326, 0.644, 0.0642], ["H", "2i", 0.2046, 0.3731, 0.6424], ["H", "2i", 0.2069, 0.8376, 0.0274], ["H", "2i", 0.2177, 0.4199, 0.9395], ["H", "2i", 0.2357, 0.2366, 0.1739], ["H", "2i", 0.3531, 0.4753, 0.8263], ["H", "2i", 0.3581, 0.7866, 0.0831], ["H", "2i", 0.3624, 0.3875, 0.306], ["H", "2i", 0.3585, 0.8836, 0.8417], ["H", "2i", 0.413, 0.7323, 0.758], ["H", "2i", 0.4342, 0.5873, 0.9756], ["H", "2i", 0.4448, 0.1701, 0.5238], ["H", "2i", 0.4796, 0.1515, 0.095], ["N", "2i", 0.0165, 0.3463, 0.1628], ["N", "2i", 0.2719, 0.3487, 0.2335], ["S", "2i", 0.1781, 0.5819, 0.346], ["Br", "1a", 0, 0, 0], ["Br", "1h", 0.5, 0.5, 0.5], ["Cl", "2i", 0.2733, 0.9763, 0.2938], ["Cl", "2i", 0.4031, 0.1993, 0.7702]], "relaxed_in": "r²SCAN+rVV10", "starting_structure": "a measured one from the Crystallography Open Database"}, "values": {"band_gap_eV": 4.58, "gap_type": "indirect, but nearly direct", "valence_top_at": "zone-boundary point k = (0, 0.5, 0)", "conduction_bottom_at": "zone-boundary point k = (0, 0.5, −0.5)", "least_direct_gap_eV": 4.6, "least_direct_gap_at": "near k = (0.06, −0.42, 0.2)", "band_gap_with_spin_orbit_eV": 4.57}, "ground_state": {"method": "r²SCAN+rVV10", "program": "dft", "energy_above_hull_meV_per_atom": 181, "band_gap_eV": 3.75, "magnetic_order": "none"}, "notes_on_the_results": {"notes": ["At their nearest, the two edges' k-points lie 0.28 Å⁻¹ apart.", "The gap with spin–orbit coupling is HSE06's, less the 0.01 eV that the coupling takes from the gap in r²SCAN on this structure."]}, "run_times": {"this_property": ["HSE06 single point with band energies (74 atoms, 8 k-points, bands at 5 k-points): 61 s on 32 vCPUs (Intel Xeon).", "r²SCAN single point, 2 runs (74 atoms): 25 s (18 k-points) and 35 s (60 k-points) on 16 vCPUs (Intel Xeon).", "r²SCAN single point with band energies, 3 runs (74 atoms, 18 k-points): from 24 s (bands at 15 k-points) to 40 s (bands at 65 k-points) on 16 vCPUs (Intel Xeon), summing to 98 s.", "r²SCAN+SOC single point with band energies (74 atoms, 18 k-points, with a search for the band edges over many further k-points): 61 s on 16 vCPUs (Intel Xeon).", "Together these used 91 vCPU-minutes.", "Of these, the runs added for a study of the band edges with spin–orbit coupling (methods run: r²SCAN, r²SCAN+SOC) used 58 vCPU-minutes.", "A calculation may also rest on runs that weren't added for it."]}}